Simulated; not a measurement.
{"formula": "Cu3Ge", "space_group": "Pmmn", "property": "dilute substitutional solute", "of": {"solute": "B", "on_the_site_of": "Ge"}, "method": {"name": "r²SCAN supercell, relaxed in a fixed cell and corrected for its strain", "program": "dft", "known_error": "In pure non-magnetic metals, plain r²SCAN missed 22 measured heats of solution by 0.13 eV on average and up to 0.5, 32 changes of volume by 0.6 Å³ and up to 3.8, with transition metals' the worst, and 18 bindings with a vacancy by 0.07 eV and up to 0.2, and all three heats at saturation were 0.3 to 0.7 eV too high; no compound was checked."}, "notes": ["One atom of B took the place of one of Ge in a supercell of 64 atoms that repeats every 9.9 Å, and the atoms were relaxed in the fixed cell.", "No site between the atoms was calculated, and B usually prefers one in a metal. Each relaxation kept its starting symmetry, so a lower form with less would have been missed. Zero-point motion and the entropy of vibrations are left out."], "values": {"replaces": "Ge", "heat_of_solution_from_its_element_eV": 1.73, "chemical_potential_of_the_replaced_atom_for_that_heat_from_its_element_eV": 0.0, "heat_of_solution_at_saturation_eV": 1.75, "change_of_volume_Å3_per_solute_atom": -6.7}, "structure": {"origin_choice": 2, "cell": {"a": 4.173, "b": 5.237, "c": 4.527}, "sites": [["Cu", "2a", 0.25, 0.25, 0.1648], ["Cu", "4e", 0.25, 0.0014, 0.6638], ["Ge", "2b", 0.25, 0.75, 0.1755]], "relaxed_in": "r²SCAN", "starting_structure": "a calculated one from the Materials Project"}, "ground_state": {"method": "r²SCAN", "program": "dft", "energy_above_hull_meV_per_atom": 15, "magnetic_order": "none"}, "notes_on_the_results": {"notes": ["Its heat of solution on Ge is 1.73 eV, counted from α-rhombohedral B (space group R-3m). That is for the growth of the host that favours the solute most, with a chemical potential, counted from the element at 0 K, of 0.00 eV for Ge, in equilibrium with elemental Cu. At saturation the heat on Ge is 1.75 eV, with chemical potentials, counted from the elements at 0 K, of −0.02 eV for B and 0.00 eV for Ge, in equilibrium with elemental Cu and solid GeB₃ (structure by analogy). The higher that is, the less dissolves there. The other elements' sites weren't calculated, and may be cheaper.", "Relaxing moves the nearest atoms: 12 Cu by between 0.37 Å inwards and 0.14 Å outwards. By the cell's stress and the host's bulk modulus, each atom of B would shrink the crystal by 6.7 Å³, or 54% of a mean atom's volume. For the fixed cell's strain, 0.02 eV has been taken off its energy there. No moment was put on the solute."]}, "run_times": {"this_property": ["Choice of a supercell: 2 s on 16 vCPUs (Intel Xeon).", "r²SCAN single point, 5 runs: from 9 s (8 atoms, 1,728 k-points) to 4.0 min (64 atoms, 6×6×6 k-mesh) on 16 vCPUs (AMD EPYC), summing to 6.0 min.", "r²SCAN relaxation in a fixed cell, 2 runs (64 atoms, 3×3×3 k-mesh): 63 s (4 steps) and 92 s (6 steps) on 16 vCPUs (AMD EPYC).", "Together these used 2.3 vCPU-hours.", "Its runs, timed or not, include those on the perfect crystal, but not any shared ones behind its elements' energies and its competing phases."]}}